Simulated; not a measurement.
{"formula": "Ba2GeS4", "space_group": "Pnma", "property": "point defect", "of": {"defect": "Al on Ge's site"}, "method": {"name": "r²SCAN+rVV10 supercell at one k-point, searched from several starting structures in PBEsol, corrected for its size, and set against HSE06's band edges", "program": "VASP 6.6.1, with our DFT code for the band edges and the permittivity, and pydefect 0.10.1 for the correction", "known_error": "Twenty-four acceptors' levels were 0.26 eV from measured ones on average, and mostly too deep, and localised holes were up to 0.8 eV too deep; formation energies were 0.5 eV off for Schottky and Frenkel pairs, nearly all in halides, and a like calculation of neutral oxygen vacancies was 0.8 eV off."}, "notes": ["Charges from +1 to −1 were calculated, in a supercell of 56 atoms whose images lie 11.3 Å apart. There, at one mean-value k-point, away from Γ, VASP relaxed ten defect structures with PBEsol, and then, with r²SCAN+rVV10, the best at each charge that the defect held. A relaxation stops, often at its first step in the second functional, once it is predicted to gain under 4 meV more in the first or 8 meV in the second, and that gain is counted. One that runs out of steps may have up to 50 meV left. The size correction (after Kumagai and Oba) uses a static permittivity of 13 to 21 by axis.", "The remaining notes are on the crystal's structure and ground state.", "A real form can lie above another if it is made at high pressure or temperature. DFT can also misrank two forms, as r²SCAN puts rutile above anatase, and hcp Co above bcc.", "The gap in r²SCAN+rVV10 is typically 20 to 30% too narrow, by our tests."], "caution": "Some of these results are doubtful; see the notes after them.", "values": {"host_band_gap_eV": 3.37, "stable_charges": [1, 0, -1], "transition_levels": [{"charges": "+1/0", "above_valence_band_eV": null, "below_conduction_band_eV": null}, {"charges": "0/-1", "above_valence_band_eV": 0.93, "below_conduction_band_eV": 2.44, "kind": "hole localised at the defect"}], "formation_energy_with_fermi_level_at_valence_band_top_eV": {"+1": -0.07, "0": 0.61, "-1": 1.54}, "formation_energy_with_fermi_level_in_mid_gap_eV": -0.14, "growth_for_these_energies": {"favours_the_defect": "most", "chemical_potentials_from_elements_at_0_K_eV": {"Al": -3.42, "Ge": -1.7}, "in_equilibrium_with": ["solid Ba₂AlS₄ (structure by analogy)"]}, "unpaired_electrons": {"+1": 0, "0": 1, "-1": 0}, "capture_of_a_carrier": {"charge_before": 0, "captures": "electron", "zero_phonon_line_eV": 2.44, "relaxation_energy_eV": 0.7, "mean_phonon_energy_meV": 29, "huang_rhys_factor": 23.7, "classical_barrier_to_nonradiative_capture_eV": 1.08, "emission_peak_if_radiative_eV": 1.74, "emission_width_at_300_K_eV": 0.47}}, "structure": {"cell": {"a": 8.963, "b": 6.831, "c": 12.279}, "sites": [["Ba", "4c", 0.0186, 0.25, 0.1704], ["Ba", "4c", 0.3738, 0.25, 0.9179], ["Ge", "4c", 0.2725, 0.25, 0.5754], ["S", "4c", 0.0161, 0.25, 0.9048], ["S", "4c", 0.1877, 0.25, 0.4062], ["S", "8d", 0.1743, 0.5131, 0.6471]], "relaxed_in": "r²SCAN+rVV10", "starting_structure": "a measured one from the Crystallography Open Database"}, "ground_state": {"method": "r²SCAN+rVV10", "program": "our DFT code", "energy_above_hull_meV_per_atom": 15, "magnetic_order": "none"}, "notes_on_the_results": {"notes": ["The perfect crystal gains by a distortion that a defect or a carrier set off in another calculation, so it is probably unstable at 0 K, and these numbers are for the undistorted form.", "Aligned by the mean electrostatic potential, HSE06's valence-band top lies 0.38 eV below r²SCAN+rVV10's, and its conduction-band bottom 0.23 eV above r²SCAN+rVV10's, whose gap is 2.76 eV with the supercell's settings. Unless it is said below, a deep level stays put while those edges move, so its depth changes by that edge's shift.", "The level (+1/0) isn't settled, since if the localised hole comes out too deep, it comes out too near the valence band. The crossing (+1/−1) doesn't depend on that, and lies 0.80 eV above the valence-band top. At the level (0/−1) the hole is localised on a pair of S that were 3.55 Å apart. Its energy is taken from the orbital that it empties, in the distorted cell with that orbital filled, since r²SCAN would spread it out, and moves with the valence-band top from r²SCAN to HSE06.", "At a charge of −1, it has 4 S at 2.21 to 2.24 Å, where Ge had 4 S at 2.19 to 2.21 Å. At a charge of +1, it has 4 S at 2.14 to 2.28 Å, where Ge had 4 S at 2.19 to 2.21 Å, and lies 0.4 Å off the site, and one S atom has moved 1.3 Å off its site, and two S have formed a bond of 2.15 Å. At a charge of 0 the defect has the localised hole. It is shared by two S, which close from 3.55 to 3.24 Å and hold 39% and 36% of its orbital.", "At a charge of 0 the defect can capture an electron from the conduction-band bottom, which frees 2.44 eV. The atoms then move, by 5.0 amu^½ Å in mass-weighted distance, and give 0.70 eV to phonons, so the emission peaks at 1.74 eV. Of that relaxation, 0.22 eV is the correction for the cell's size, mostly for the ions' polarisation beyond it. The motion and its forces are only those within the cell. By the forces that set off that motion, the phonons' mean energy is 29 meV, and so the Huang–Rhys factor is 24. That makes the band 0.34 eV wide at half its height in the cold, and 0.47 eV at 300 K. The two states' parabolas cross 1.1 eV up, which is the classical barrier to capture without light. Any error in HSE06's gap passes into these energies. Stiff modes rule the phonons' mean energy, so the Huang–Rhys factor is a lower bound. The electron is taken from its band's edge, though by this method it first traps itself in this crystal, by 0.47 eV, which would lower the zero-phonon line by as much. In our tests in GaN, this method's emission peaks were 0.15 to 0.9 eV too low.", "By this method a hole also traps itself in the perfect crystal, by 0.38 eV, so no more than the rest of its depth binds it to the defect.", "These numbers aren't settled, and are only for information. Counted from the valence-band top, the runs put the level (+1/0) at 0.68 eV.", "With the Fermi level less than 0.07 eV above the valence-band top, or less than 1.83 eV below the conduction-band bottom, its energy is below zero, so it would form until it had pushed the Fermi level back.", "The charge 0 is stable by only 0.12 eV, which is within this method's error, so it may not be stable at all. This Al has no valence electron left to give once the defect's charge is −1, so at +1 the further holes are on the host's atoms. Only the nearest neighbours are listed, so longer bonds may be left out. HSE06 often makes so wide a gap too narrow, by a few tenths of an eV or, in the widest, by over 2 eV, so levels may lie further from one edge or both than is given, and one just inside the true gap may be missed. The edges' error also passes into the formation energies of charged states, and of those with a shallow or localised carrier.", "The remaining notes are on the crystal's structure and ground state.", "The crystal lies 15 meV per atom above another structure of this formula, one built by analogy with a form of Sr₂GeS₄, in space group P2_1/m."]}, "run_times": {"this_property": ["Our DFT code, r²SCAN single point (28 atoms, 18 k-points): 24 s on 4 vCPUs (AMD EPYC).", "Our DFT code, r²SCAN single point (28 atoms, 48 k-points): 8 s on 16 vCPUs (AMD EPYC).", "Our DFT code, r²SCAN single point with band energies, 2 runs (28 atoms, 18 k-points): 13 s (bands at 19 k-points) and 22 s (bands at 44 k-points) on 16 vCPUs (AMD EPYC).", "Our DFT code, HSE06 single point with band energies (28 atoms, 18 k-points, bands at 1 k-point): 3.6 min on 32 vCPUs (AMD EPYC).", "Our DFT code, r²SCAN single point with band energies (28 atoms, 32 k-points, bands at 4 k-points): 14 s on 16 vCPUs (AMD EPYC).", "Our DFT code, r²SCAN DFPT Γ-point phonons, permittivity and Born charges with their ground state (28 atoms, 24 k-points, further k-points of its own for the field's response): 3.8 min on 16 vCPUs (AMD EPYC).", "pydefect, finite-size charge corrections, 16 runs: 2 to 3 s each on 4 vCPUs (AMD EPYC), summing to 40 s.", "Its runs, timed or not, include those on the perfect crystal, and any on an element, but not those behind its hull of competing phases."]}}